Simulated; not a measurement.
{"formula": "C7H16F3NO3S", "space_group": "P-1", "property": "refractive index and optical absorption", "method": {"name": "r²SCAN+rVV10 by independent particles, moved to HSE06's gap, without excitons, local fields, phonons or spin–orbit coupling", "program": "dft", "known_error": "In our tests on three crystals of molecules or rare-gas atoms the refractive index was 6 to 9% too high, partly because their relaxed cells are denser than the measured ones."}, "notes": ["The onsets rest on HSE06's gap, which is too narrow in such crystals, and leave out excitons, which lower a real edge and so take back much of that error, or reverse it. In our two tests, that gap lay 0.3 and 0.4 eV above the measured edge of absorption.", "The remaining notes are on the crystal's structure and ground state.", "In a crystal of molecules, the gap in r²SCAN+rVV10 was typically 35 to 45% narrower than by G₀W₀ in our tests."], "values": {"refractive_index_at_long_wavelengths": 1.5, "electronic_permittivity": 2.24, "refractive_index_at_589_nm": 1.5, "refractive_index_at_589_nm_by_polarisation": {"at 32° from a": 1.49, "at 13° from b": 1.51, "at 31° from c": 1.51}, "birefringence_at_long_wavelengths": 0.018, "birefringence_at_589_nm": 0.019, "abbe_number": 81, "onset_of_direct_absorption_at_1_per_μm_eV": 8.74, "onset_above_band_gap_eV": 0.87, "onset_of_direct_absorption_at_10_per_μm_eV": 9.21, "direct_absorption_at_589_nm_per_μm": 0, "efficiency_of_an_ideal_solar_cell_0.5_μm_thick_by_direct_absorption_percent": 0.0}, "structure": {"cell": {"a": 7.663, "b": 8.558, "c": 8.741, "alpha": 89.52, "beta": 93.59, "gamma": 90.39}, "sites": [["C", "2i", 0.1142, 0.2513, 0.2335], ["C", "2i", 0.218, 0.3997, 0.7462], ["C", "2i", 0.2189, 0.7899, 0.3855], ["C", "2i", 0.2534, 0.7483, 0.1029], ["C", "2i", 0.2842, 0.1212, 0.8306], ["C", "2i", 0.3377, 0.8066, 0.2534], ["C", "2i", 0.355, 0.2855, 0.8111], ["H", "2i", 0.1111, 0.4053, 0.8225], ["H", "2i", 0.1013, 0.8591, 0.3617], ["H", "2i", 0.1315, 0.8113, 0.0787], ["H", "2i", 0.1755, 0.1242, 0.905], ["H", "2i", 0.1644, 0.3626, 0.6334], ["H", "2i", 0.1803, 0.6679, 0.4008], ["H", "2i", 0.2366, 0.0734, 0.7199], ["H", "2i", 0.222, 0.6238, 0.1103], ["H", "2i", 0.2729, 0.517, 0.7351], ["H", "2i", 0.2835, 0.8324, 0.4921], ["H", "2i", 0.335, 0.7679, 0.0067], ["H", "2i", 0.3821, 0.0421, 0.8828], ["H", "2i", 0.379, 0.928, 0.2426], ["H", "2i", 0.4125, 0.328, 0.9203], ["H", "2i", 0.4465, 0.2387, 0.5996], ["H", "2i", 0.4644, 0.6019, 0.3202], ["O", "2i", 0.3507, 0.1428, 0.4311], ["O", "2i", 0.367, 0.4176, 0.3609], ["O", "2i", 0.4407, 0.2173, 0.1761], ["N", "2i", 0.499, 0.2842, 0.7019], ["S", "2i", 0.345, 0.2577, 0.3071], ["F", "2i", 0.0073, 0.2886, 0.3422], ["F", "2i", 0.0702, 0.1082, 0.1824], ["F", "2i", 0.0873, 0.3524, 0.1162]], "relaxed_in": "r²SCAN+rVV10", "starting_structure": "a measured one from the Crystallography Open Database"}, "ground_state": {"method": "r²SCAN+rVV10", "program": "dft", "energy_above_hull_meV_per_atom": 180, "magnetic_order": "none"}, "notes_on_the_results": {"notes": ["Every transition is moved up by 1.24 eV, which makes the least direct gap 7.92 eV, as in HSE06. The band gap in HSE06 is 7.87 eV, and without phonons nothing is absorbed between the two.", "The transition across r²SCAN+rVV10's least direct gap, at Γ, is forbidden or nearly so: its Kane energy 2|p|²/m is under 0.01 eV. The first transition at that point whose mean Kane energy is 1 eV or more lies 1.27 eV higher.", "Direct absorption that is under 1 per μm, but can still matter in a thick piece, begins at the least direct gap of 7.92 eV.", "Some polarisation reaches 1 per μm at 8.51 eV, and at 8.78 eV all of them do, a spread of 0.27 eV. The first polarisation lies at 38° from c and the last at 41° from a, 85° apart.", "Up to 15 eV, the mean ε₂, smoothed by 0.1 eV, has a peak of 3.1 at 14.3 eV.", "The remaining notes are on the crystal's structure and ground state.", "Its volume ends 8% smaller than in the measured structure from which it began. The calculation leaves out thermal and zero-point expansion."]}, "run_times": {"this_property": ["HSE06 single point with band energies (62 atoms, 12 k-points, bands at 7 k-points): 25 s on 16 vCPUs (AMD EPYC).", "r²SCAN+rVV10 single point with independent-particle optics (62 atoms, 36 k-points, 254 bands, k·p interpolation between the k-points): 48 s on 16 vCPUs (AMD EPYC).", "r²SCAN+rVV10 single point with independent-particle optics (62 atoms, 36 k-points, 1 k-point for the optics, 112 empty bands): 31 s on 16 vCPUs (AMD EPYC).", "Together these used 28 vCPU-minutes."]}}